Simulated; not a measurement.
{"formula": "Ti6Rh5Pt", "space_group": "Immm", "property": "magnetic ground state among collinear orders", "method": {"name": "r²SCAN", "program": "dft", "known_error": "On metals with no moment on V to Ni or in an f shell in our tests, it told rightly whether a magnet has a net moment or is an antiferromagnet in 4 of 7, gave moments to 7 of 18 that have no magnetic order, and made weak magnets' moments several times too large. Its competing phases and elements may have used any of our builds. Put on one zero, their energies agreed within 0.13 meV per atom in nine of ten, but about one magnetic run in fifty ended in another state."}, "notes": ["The moments are spins alone, and a site's is that within a sphere whose radius is about 0.4 of its atom's shortest bond.", "A label such as Ti1 counts that element's sites, in the structure's order.", "The values with spin–orbit coupling rest on a further run, with no atom moved and the spins started along c. All the others leave it out."], "caution": "Some of these results are doubtful; see the notes after them.", "values": {"magnetic_order": "antiferromagnetic", "kind_of_order_is_decided_in_this_method": true, "net_moment_μB_per_formula_unit": 0.0, "site_moments_μB": {"Ti1": [0.38, -0.38], "Ti2": [0.39, -0.39]}, "with_spin_orbit": {"sizes_of_spin_moments_μB": {"Ti": 0.38}}, "without_it_on_the_same_k_points": {"sizes_of_spin_moments_μB": {"Ti": 0.39}}, "list_of_orders": [{"order": "the ground state's order (spins opposed in all of the Ti1–Ti1 pairs at 3.39 Å)", "energy_meV_per_magnetic_atom": -10.5}, {"order": "no moments", "energy_meV_per_magnetic_atom": 0}, {"order": "parallel spins", "energy_meV_per_magnetic_atom": 0.3}]}, "structure": {"cell": {"a": 4.116, "b": 7.008, "c": 12.352}, "sites": [["Ti", "4g", 0, 0.243, 0], ["Ti", "8l", 0, 0.2535, 0.3321], ["Rh", "2b", 0, 0.5, 0.5], ["Rh", "4i", 0, 0, 0.1687], ["Rh", "4j", 0.5, 0, 0.3359], ["Pt", "2c", 0.5, 0.5, 0]], "relaxed_in": "r²SCAN", "starting_structure": "a calculated one from the Alexandria database"}, "ground_state": {"method": "r²SCAN", "program": "dft", "energy_above_hull_meV_per_atom": 30}, "notes_on_the_results": {"notes": ["By their coarse meshes of k-points, the list's energies can be several meV off.", "Spins are parallel out to 2.92 Å, and opposed in all of the Ti1–Ti1 pairs at 3.41 Å and in all of the Ti2–Ti2 pairs at 3.46 Å. The spins form alternating (010) layers, 3.5 Å apart. DFT often gives a metal weak moments that the real one lacks, so this one's may not be real.", "This is the lowest state found from 17 collinear starts. The list's distances and energies, per Ti, are from rougher runs with fewer k-points, on the structure relaxed from parallel spins. With the two compared states relaxed and with the full k-points, this state lies 9.2 meV per Ti below the state without moments."]}}